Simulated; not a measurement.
{"formula": "MnCuGa", "space_group": "P6_3/mmc", "property": "relaxed structure and formation energy", "method": {"name": "r²SCAN", "program": "dft", "known_error": "On magnetic metals in our tests, it missed measured formation enthalpies by 0.08 eV per atom and volumes by 2% on average. Its competing phases and elements may have used one too. Put on one zero, their energies agreed within 0.13 meV per atom in nine of ten, but about one magnetic run in fifty ended in another state."}, "notes": ["A learned potential took the relaxation's first steps, and DFT finished it. No distortion of lower symmetry was looked for, except any that an order of spins or orbitals brings, so the crystal may be unstable against one.", "The hull is built from a list of measured and predicted phases of these elements, in the same method. Most of those were relaxed by a learned potential and then loosely by DFT, which in a few left the potential's cell as it was.", "In our tests the cohesive energies of 22 transition metals missed by 0.4 eV per atom on average, and a compound carries its elements' errors in proportion.", "The states at the Fermi level are averaged over about 0.1 eV.", "The formation energy is relative to antiferromagnetic δ-Mn (lower in r²SCAN than its usual form), fcc Cu and α-Ga.", "Our list of phases has no other structure of this formula, so none was compared.", "r²SCAN can give a metal moments that are too large, or that the real one lacks, and can choose the wrong order.", "r²SCAN's large moments on Mn made several metals' volumes over 5% too large in our tests."], "values": {"formation_energy_eV_per_atom": -0.19, "energy_above_hull_meV_per_atom": 0, "cohesive_energy_eV_per_atom": 3.51, "band_gap_eV": 0.0, "states_at_fermi_level_per_eV_per_atom": 0.28, "unenhanced_sommerfeld_coefficient_mJ_per_K2_per_mol_of_atoms": 0.66, "density_g_per_cm3": 7.57, "volume_Å3_per_atom": 13.76, "magnetic_order": "antiferromagnetic", "kind_of_order_is_decided_in_this_method": true, "net_moment_μB_per_formula_unit": 0.0, "dimensions_of_bonding": 3, "is_polar": false, "nearest_neighbours_Å": {"Cu–Ga": 2.4, "Mn–Mn": 2.75}, "neighbours": {"Mn": "2 Mn at 2.75 Å, 6 Cu at 2.77 Å and 6 Ga at 2.77 Å", "Cu": "5 Ga (3 at 2.40 and 2 at 2.75 Å) and 6 Mn at 2.77 Å", "Ga": "5 Cu (3 at 2.40 and 2 at 2.75 Å) and 6 Mn at 2.77 Å"}, "shortest_distances_of_other_pairs_Å": {"Cu–Cu": 3.65, "Ga–Ga": 3.65}, "lowest_mixture_of_other_formulas": [{"formula": "MnGa", "space_group": "P4/mmm", "share_of_atoms": 0.413, "formation_energy_eV_per_atom": -0.236, "structure_is_from": "the Materials Project"}, {"formula": "Mn2Cu3Ga", "space_group": "R-3m", "share_of_atoms": 0.381, "formation_energy_eV_per_atom": -0.174, "structure_is_from": "the Materials Project"}, {"formula": "Cu9Ga4", "space_group": "P-43m", "share_of_atoms": 0.206, "formation_energy_eV_per_atom": -0.118, "structure_is_from": "the Materials Project"}], "energy_above_that_mixture_meV_per_atom": -2}, "structure": {"cell": {"a": 4.164, "c": 5.498}, "sites": [["Mn", "2a", 0, 0, 0], ["Cu", "2c", "1/3", "2/3", 0.25], ["Ga", "2d", "1/3", "2/3", 0.75]], "relaxed_in": "r²SCAN", "before_relaxation": {"source": "a calculated one from the Alexandria database", "space_group": "P6_3/mmc", "cell": {"a": 4.166, "c": 5.361}, "sites": [["Mn", "2a", 0, 0, 0], ["Cu", "2c", "1/3", "2/3", 0.25], ["Ga", "2d", "1/3", "2/3", 0.75]]}}, "notes_on_the_results": {"notes": ["The relaxed crystal is itself among the listed phases, one from Alexandria.", "Its electrons could fill whole bands, but these overlap the next by at least 1.38 eV."]}, "run_times": {"relaxation_and_ground_state": ["The learned potential PET-OMat, first guess at the structure, which DFT may not use (6 atoms): 6 s on 4 vCPUs (AMD EPYC).", "r²SCAN single point, 13 runs (spin-polarised): from 6 s (6 atoms, 700 k-points, light settings) to 2.0 min (12 atoms, 432 k-points, light settings) on 4 vCPUs, summing to 7.6 min.", "r²SCAN single point (12 atoms, 350 k-points, spin-polarised, light settings): 7 s on 16 vCPUs (AMD EPYC).", "r²SCAN relaxation, 4 runs (spin-polarised): from 9 s (6 atoms, 567 k-points, 6 steps) to 97 s (12 atoms, 224 k-points, 5 steps) on 4 vCPUs (AMD EPYC), summing to 3.1 min.", "r²SCAN single point with band energies (12 atoms, 540 k-points, bands at 250 k-points, spin-polarised): 92 s on 4 vCPUs (Intel Xeon Platinum 8488C).", "Together these used 51 vCPU-minutes."]}}